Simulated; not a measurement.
{"formula": "Rb3Ce2YSe6", "space_group": "C2/m", "property": "effective masses", "method": {"name": "r²SCAN+rVV10 without spin–orbit coupling or phonons, as the bare bands' conductivity masses, averaged over each edge's carriers at 300 K", "program": "The DFT code and BoltzTraP2 26.3.1"}, "notes": ["A carrier's mass is the harmonic mean over directions.", "The distance to the next band is the least at one k-point, among the states within 0.1 eV of the edge.", "The moments are held in their order, which a real crystal may have lost at 300 K. Another order, even of nearly the same energy, can halve or double a heavy mass.", "Values are capped at 50 mₑ. A heavier mass is only rough, and the interpolation's noise can make it far too light.", "Coordinates of k are in the reciprocal axes of the conventional cell.", "The remaining notes are on the crystal's structure and ground state.", "r²SCAN leaves the 4f electron of trivalent Ce at the Fermi level, which can make an insulator a metal. A partly filled 4f shell has several states in r²SCAN, and a calculation can end in one that is up to 0.1 eV per atom above the lowest.", "r²SCAN+rVV10 can choose the wrong magnetic order, or give one to a crystal that really has none."], "caution": "Some of these results are doubtful; see the notes after them.", "structure": {"cell": {"a": 7.497, "b": 12.985, "c": 8.274, "beta": 107.59}, "sites": [["Rb", "2a", 0, 0, 0], ["Rb", "4g", 0, 0.3314, 0], ["Ce", "4h", 0, 0.1664, 0.5], ["Y", "2d", 0, 0.5, 0.5], ["Se", "4i", 0.2432, 0, 0.7017], ["Se", "8j", 0.229, 0.3378, 0.7009]], "relaxed_in": "r²SCAN+rVV10", "starting_structure": "a calculated one from the Alexandria database"}, "values": {"electron_mass_mₑ": 10, "electron_masses_by_direction_mₑ": {"at 3° from a": 8.8, "along b": 9.3, "at 3° from the normal to the ab plane": 15}, "electron_density_of_states_mass_mₑ": 9.7, "effective_density_of_conduction_states_at_300_K_per_cm3": 7.5e+20, "conduction_bottom_at": "zone-boundary point k = (0, 1, 0)", "distance_to_the_next_conduction_band_of_its_spin_eV": 0.0, "hole_mass_mₑ": "over 50", "hole_masses_by_direction_mₑ": {"at 2° from [10−1]": "over 50", "along b": "over 50", "at 8° from [101]": "over 50"}, "hole_density_of_states_mass_mₑ": 32, "effective_density_of_valence_states_at_300_K_per_cm3": 4.5e+21, "valence_top_at": "Γ", "distance_to_the_next_valence_band_of_its_spin_eV": 1.51}, "ground_state": {"method": "r²SCAN+rVV10", "program": "dft", "energy_above_hull_meV_per_atom": 3, "magnetic_order": "antiferromagnetic", "kind_of_order_is_decided_in_this_method": false}, "notes_on_the_results": {"notes": ["The valence band comes within 0.02 eV of its top at the zone-boundary point k = (0, 1, 0) too.", "Holes, whose edge lies at Γ: 1900 mₑ at 2° from [10−1], 2500 along b and 3100 at 8° from [101], with a harmonic mean of 2400. Their band comes within 0.02 eV of that edge at the zone-boundary point k = (0, 1, 0), where the gap counts as direct. Their density-of-states mass, with all bands and valleys, is 31.7 mₑ. At the edge's own wavevector, the next band of its spin lies 1.51 eV lower. Among the states within 0.1 eV of the edge, that vertical distance is no smaller.", "HSE06 puts a band edge in another valley, so the masses may differ from these.", "The gap of these bands, 1.03 eV, is well under HSE06's, 2.95, so their edges may be other states than the real ones, or have other shapes.", "The conduction band may be cerium's 4f, which r²SCAN misplaces.", "A check of the slopes at some points suggests that the interpolation makes the electrons about 9% too heavy.", "The remaining notes are on the crystal's structure and ground state.", "The magnetic order is undecided, since the lowest states are too close to rank with confidence.", "The gap depends on the order: in r²SCAN+rVV10 and on the same k-points, another state, with a net moment of 2.0 μB per formula unit, has a gap that is 0.10 eV narrower.", "Beside the open 4f shell of trivalent Ce, the gap in r²SCAN+rVV10 usually opens at the 4f levels, and one of this size was typically a third of HSE06's in our tests."], "on_the_method": {"known_error": "We have no test on magnets or on bands as narrow as its electrons' and holes', whose masses depend strongly on the functional, and whose real carriers often hop as small polarons."}}, "run_times": {"this_property": ["r²SCAN+rVV10 single point with band energies, 6 runs (12 atoms, 100 k-points, spin-polarised): from 44 s (bands at 16 k-points) to 9.8 min (bands at 320 k-points) on 16 vCPUs, summing to 24 min.", "BoltzTraP2, band interpolation and Boltzmann transport (12 atoms, 14 bands, 565 irreducible k-points): 31 s on 4 vCPUs (Intel Xeon).", "Together these used 6.5 vCPU-hours."]}}